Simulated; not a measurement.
{"step": "Ti(CH3)2Cp2* → Ti(CH3)2(Cp)* + (Cp)*", "abbreviations": {"Cp": "cyclopentadienyl, C5H5"}, "face": "TiSi(210)", "about": "Part of a network of reactions for the thermal atomic layer deposition of TiSi on itself. The slab was cut from the crystal at rev-vdW-DF2's lattice (a = 6.520, b = 3.632, c = 4.994 Å), and is 8.2 Å thick, with its lowest 56% of atoms held and Si outermost. In rev-vdW-DF2 it had the lowest surface energy of 38 endings of 9 low-index faces that aren't polar, each in its smallest cell, at chemical potentials midway between those of the film's equilibria with its two neighbouring solids. In rev-vdW-DF2's tests of this slab with Cl, CO and an adatom, a finer k-mesh than the energies' moved an energy of adsorption by up to 0.005 eV (0.3%), a wider cell (where the site was the same) by 0.006 eV (0.4%), and more held layers by 0.03 eV (1.6%), where the percentages are of those energies' mean size.", "method": "Plane-wave PAW DFT in our DFT code. rev-vdW-DF2 made the structures and vibrations, from starts that learned potentials proposed, and r²SCAN+rVV10, optB88-vdW and RPBE are single points on those structures. optB88-vdW is close kin to rev-vdW-DF2, so their agreement shows little, and RPBE has no dispersion, so it binds large fragments too weakly. A star marks what is adsorbed. Each fragment is alone in its cell on a clean face, where a film that grows is crowded and rough. Energies are electronic, with no zero-point energy unless they say so. The slab is Ti64Si64, with its lowest 72 atoms held, in a cell of 1.95 nm² by 27.5 Å, with a dipole correction. Its k-mesh is 2×2 shifted for structures and 2×2 shifted for energies, which are extrapolated from a Gaussian smearing of 0.2 eV. Each energy had a search for lower electronic states. rev-vdW-DF2's also tested for a magnet, and the other methods have spin only where it found one. Wavenumbers are with the slab held still, so by the reduced mass the stretch of a bond to one of its atoms is too low, by up to about half where that atom is much the lighter. Reactants and products are each at their lowest found, and apart, from runs that aren't among those timed here. For a metal complex that any cycle doses, a whole silane, H2, O2, O3 and N2O, that is only among the forms in which it lands from the gas. Free molecules and solids were relaxed in rev-vdW-DF2 too, in cells and meshes of their own, and each method has one cutoff for them and the slab. Atoms count as bonded within 1.22 times the sum of their covalent radii plus 0.1 Å, and hollows of different stacking aren't told apart.", "search": "The learned potential PET-MAD began 32 scans, and refined the lowest, which it also tried at 24 other places. Another learned potential climbed from 32 copies of the lowest tops. DFT tried 3 of the lowest paths, and a lower one may exist. Moves between sites and conformers are taken to be faster than the step. One calculator jumped between all these structures, which is the likely cause of any warning on its trajectory's energy.", "known_errors": ["Against 15 barriers of small molecules on Ru, Rh, Ir and NiAl, derived from measurements (three are those of functionals that match molecular beams, one of them RPBE), the mean absolute error was 0.41 eV (46% of the mean size) in rev-vdW-DF2, 0.50 (55%) in r²SCAN+rVV10, 0.35 (39%) in optB88-vdW and 0.16 (18%) in RPBE. On average rev-vdW-DF2 put the 7 from the gas 0.56 eV (77%) too low, the 5 splittings on the surface 0.29 eV (31%) too low and the 3 recombinations 0.28 eV (22%) too high. In rev-vdW-DF2, 29 differences between them of over 0.2 eV (0.87 on average) were 58% off, and 86% had the right sign. So rev-vdW-DF2 missed our pass mark (0.2 eV and 25%, with differences under 50% off and 85% right in sign). RPBE met it. Trends between faces are barely tested. No measured case had a halogen, a precursor or a large ligand, or was on Mo or a silicide.", "In all 26 whole reactions that were checked against tabulated enthalpies (of metal halides, carbonyls and RuO₄), all four methods put the way from the gaseous precursor to the film too far uphill, by a mean 1.6 to 1.9 eV a molecule (47% to 57% of the mean size). Their spread doesn't show this error, and how it's shared among the steps is unknown.", "A random 162 steps were searched again on PET-MAD alone, about three times as hard and from another seed. In rev-vdW-DF2 its top was over 0.1 eV lower (about 14% of a typical barrier) in 24, and that much higher in 11. Only 10 of the lower ones were converged saddles that lead to the products, and those were at most 0.5 eV lower.", "As a test of the program alone, VASP made r²SCAN+rVV10 single points on the same structures for 1099 steps of smaller fragments without spin. Its barriers differed from our DFT code's by a mean 0.004 eV (0.6% of their mean size), and by at most 0.03."], "outcome": "The top is a saddle that was converged on DFT's forces, with a negative curvature along its mode. DFT relaxations from its two sides gave the structures before and after it. Those could stop at 0.05 eV/Å, so either may be a shelf and no true minimum. It's the highest point of a path of several stages, not all of which DFT followed. The saddle's mode hardly changes the reacting Ti–C distance, so it's mainly another motion, such as a turn, a slide or an approach to the slab.", "top_above_the_reactants_eV": {"rev-vdW-DF2": 1.27, "r²SCAN+rVV10": 1.42, "optB88-vdW": 1.31, "RPBE": 1.57, "range": "0.30 eV, 22% of their mean size (0.15 eV without RPBE)"}, "top_above_the_free_molecule_eV": {"rev-vdW-DF2": 0.19, "r²SCAN+rVV10": 0.3, "optB88-vdW": 0.13, "RPBE": 1.77, "range": "1.64 eV, 274% of their mean size (0.17 eV without RPBE)", "signs": "agree"}, "reaction_energy_eV": {"rev-vdW-DF2": -1.23, "r²SCAN+rVV10": -1.1, "optB88-vdW": -1.07, "RPBE": -0.43, "range": "0.80 eV, 84% of their mean size (0.16 eV without RPBE)", "signs": "agree"}, "rates": {"about": "By transition-state theory, at kT/h over the highest in free energy of the top and the two sides, with no tunnelling, diffusion or count of equivalent paths. Where two fragments meet, a constant is per site, and is to be multiplied by both coverages. The adsorbate's atoms vibrate harmonically on a rigid slab, with imaginary modes and those under 50 cm⁻¹ raised to that, which understates the entropy of what is loosely bound.", "°C": [200, 300, 400], "forward": {"rev-vdW-DF2_zero_point_change_to_the_top_eV": -0.12, "rev-vdW-DF2_prefactor_over_the_top_at_300_°C_per_s": "5.4e+12", "log10_rate_constant_per_s": {"rev-vdW-DF2": [0.3, 2.6, 4.1], "r²SCAN+rVV10": [-1.3, 1.2, 3.0], "optB88-vdW": [0.0, 2.3, 3.9], "RPBE": [-2.8, 0.0, 1.9], "range": [3.1, 2.6, 2.2], "range_without_RPBE": [1.6, 1.4, 1.1]}}, "backward": {"rev-vdW-DF2_zero_point_change_to_the_top_eV": -0.08, "rev-vdW-DF2_prefactor_over_the_top_at_300_°C_per_s": "8.1e+13", "log10_rate_constant_per_s": {"rev-vdW-DF2": [-12.0, -7.4, -4.2], "r²SCAN+rVV10": [-12.2, -7.6, -4.3], "optB88-vdW": [-10.6, -6.3, -3.2], "RPBE": [-6.7, -3.0, -0.4], "range": [5.5, 4.6, 3.9], "range_without_RPBE": [1.6, 1.3, 1.1]}}, "from_the_gas": {"about": "Of an ideal gas that is trapped at every collision, and then either leaves or takes this step, on 15 sites a nm².", "collisions_per_site_and_s_at_10_Pa": [5600.0, 5100.0, 4700.0], "log10_chance_per_collision": {"rev-vdW-DF2": [-6.5, -6.1, -5.8], "r²SCAN+rVV10": [-7.6, -7.0, -6.6], "optB88-vdW": [-5.8, -5.5, -5.3], "RPBE": [-23.3, -20.0, -17.6], "range": [17.5, 14.5, 12.3], "range_without_RPBE": [1.8, 1.5, 1.3]}}}, "in_rev-vdW-DF2": {"apart": {"Ti(CH3)2Cp2*": "C to 1 Ti", "Ti(CH3)2(Cp)*": "Ti to 2 Si and 3 Ti; C to 1 Ti (×2); H to 1 Ti (×2)", "(Cp)*": "C to 1 Ti (×5)"}, "along_the_path": {"before": {"eV_against_the_top_on_the_structures_mesh": -0.41, "parting_Ti1–C20_Å": 2.24, "bonded": "C to 1 Ti (×5)"}, "top": {"eV_against_the_top_on_the_structures_mesh": 0.0, "parting_Ti1–C20_Å": 2.35, "bonded": "H to 1 Ti; C to 1 Ti (×5)"}, "after": {"eV_against_the_top_on_the_structures_mesh": -0.83, "parting_Ti1–C20_Å": 3.52, "bonded": "Ti to 1 Si and 1 Ti; C to 1 Ti (×6); H to 1 Ti"}}, "at_the_top": {"bonds_to_the_slab_Å": {"H8–Ti(s)": [2.1], "C20–Ti(s)": [2.38], "C22–Ti(s)": [2.36], "C24–Ti(s)": [2.44], "C26–Ti(s)": [2.45], "C28–Ti(s)": [2.41]}, "own_bonds_Å": {"Ti1–C2": 2.1, "Ti1–C6": 2.13, "Ti1–C10": 2.38, "Ti1–C12": 2.38, "C10–C12": 1.41, "Ti1–C14": 2.36, "C12–C14": 1.42, "Ti1–C16": 2.34, "C14–C16": 1.42, "Ti1–C18": 2.34, "C10–C18": 1.42, "C16–C18": 1.42, "Ti1–C20": 2.35, "Ti1–H21": 2.07, "C20–C22": 1.44, "C22–C24": 1.42, "C24–C26": 1.42, "C20–C28": 1.44, "C26–C28": 1.41}, "bader_charge_e": -0.31, "bader_charges_e": {"Ti1": 1.71, "C2": -0.41, "C6": -0.52, "C10": -0.12, "C12": -0.15, "C14": -0.14, "C16": -0.12, "C18": -0.14, "C20": -0.34, "C22": -0.17, "C24": -0.12, "C26": -0.11, "C28": -0.14}, "work_function_eV": {"clean": 4.58, "with_it": 3.8}, "d_band_centre_of_the_bonded_atoms_when_clean_eV": 0.99, "largest_move_of_a_slab_atom_Å": 0.68, "wavenumbers_cm-1": "80i 41 52 60 65 78 92 110 130 143 159 199 212 218 220 246 274 288 295 320 358 394 468 500 516 553 564 572 580 594 598 760 782 792 802 812 818 821 831 833 833 871 881 895 906 967 1009 1016 1026 1049 1056 1059 1062 1099 1102 1128 1151 1220 1254 1314 1319 1346 1361 1364 1367 1383 1396 1409 1411 1428 1433 2589 2677 2838 2882 2985 3025 3031 3099 3118 3127 3131 3136 3140 3147 3152 3162", "structure_Å": "Ti1 0.00 0.00 3.37; C2 1.30 0.96 4.71; H3 2.01 0.25 5.16; H4 1.85 1.63 4.02; H5 0.84 1.57 5.50; C6 -0.97 1.69 2.52; H7 -0.65 2.32 3.39; H8 -0.58 2.37 1.70; H9 -2.07 1.73 2.50; C10 -2.20 -0.90 3.51; H11 -2.92 -0.63 2.74; C12 -1.30 -1.99 3.44; H13 -1.23 -2.70 2.62; C14 -0.47 -1.96 4.60; H15 0.34 -2.64 4.83; C16 -0.86 -0.84 5.38; H17 -0.43 -0.53 6.33; C18 -1.92 -0.18 4.69; H19 -2.42 0.74 5.01; C20 1.57 -1.34 2.25; H21 0.64 -1.04 1.69; C22 2.77 -0.55 2.22; H23 2.83 0.53 2.15; C24 3.87 -1.44 2.41; H25 4.91 -1.15 2.51; C26 3.37 -2.76 2.47; H27 3.97 -3.66 2.58; C28 1.97 -2.73 2.36; H29 1.30 -3.58 2.41; Ti(s) -0.72 1.59 -0.25; Ti(s) 2.78 -1.87 0.26"}}, "notes": ["Ti(CH3)2Cp2* is taken as it lands from the gas, with no full bond from its Ti to the slab. A form with one may be much lower, and may be the one in which it lands on another face.", "Whatever has over nine atoms other than H is in a wider cell than the rest. Each energy is taken against its own cell's clean slab.", "In RPBE the reactant lies above the free molecule at this structure, so that method's rates here mean little."], "run_times": ["a search for a fragment's poses with the learned potential PET-MAD (157 atoms): 1,797 s on 16 vCPUs (AMD EPYC).", "a search for a step's saddles with the learned potential PET-MAD (157 atoms): 4,714 s on 16 vCPUs (AMD EPYC).", "rev-vdW-DF2 search for a saddle and its ends in our DFT code, with the learned potential PET-MAD choosing the steps, 2 runs (157 atoms): 6,102 to 16,133 s each on 16 vCPUs (AMD EPYC).", "rev-vdW-DF2 relaxation of a slab in our DFT code (128 atoms): 98 s on 16 vCPUs (AMD EPYC).", "rev-vdW-DF2 single point on a slab in our DFT code, with a search for lower electronic states, 3 runs (128 to 157 atoms): 168 to 441 s each on 16 vCPUs (AMD EPYC, Intel Xeon).", "r²SCAN+rVV10 single point on a slab in our DFT code, with a search for lower electronic states, 2 runs (128 to 157 atoms): 187 to 363 s each on 16 vCPUs (AMD EPYC, Intel Xeon).", "optB88-vdW single point on a slab in our DFT code, with a search for lower electronic states, 2 runs (128 to 157 atoms): 88 to 154 s each on 16 vCPUs (Intel Xeon).", "RPBE single point on a slab in our DFT code, with a search for lower electronic states, 2 runs (128 to 157 atoms): 49 to 71 s each on 16 vCPUs (AMD EPYC).", "searches for saddles and their ends with a learned potential, and not DFT (157 atoms): 37 s on one shared H100.", "rev-vdW-DF2 force constants of an adsorbate by finite differences in our DFT code, 5 runs (157 atoms): 1,289 to 3,667 s each on 16 vCPUs (AMD EPYC, Intel Xeon)."]}